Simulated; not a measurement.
{"formula": "Hf3Pd2Zn4", "space_group": "C2/m", "property": "orbital make-up of the electronic states", "method": {"name": "r²SCAN, with Löwdin's projections of the states", "program": "our DFT code", "known_error": "In our tests on 61 crystals, our DFT code and VASP agreed within 0.05 eV on a centre and 1 point on a share nine times in ten, but another choice of orbitals often changes a share by 10 to 60% of itself, and typically moves a centre by 0.1 eV, or by 0.3 for an early metal's d and 0.7 for a metal's p."}, "notes": ["Our DFT code projects the states on free atoms' orbitals, made orthogonal by Löwdin's method, and our own script averages over energy, so counts and shares are approximate.", "A shell's centre is the mean energy of the middle 80% of its filled states, over all its element's atoms, and its marks are the means around their 10% and 90% points. Its count includes its share of the bonds, so a formally empty shell has one too.", "In our tests against measurement (in arXiv:1505.05245 and arXiv:2007.11150), r²SCAN put the d states of Zn and Cd 1.6 to 3.2 eV too high.", "Energies are from the Fermi level, and states are counted down to −12 eV, or −17 for Hf 5d and Zn 3d. A shell may have gaps between its marks, so its centre is a mean and needn't be a level. Weight in a distant band can pull a mark far out, and the centre too.", "Densities of states are of both spins, and are converged to about 5%, except beside narrow peaks and in dips. Those at the Fermi level are averaged over about 0.1 eV, so beside a steep edge they take in its tail.", "The rest of the states lies in shells that aren't named, such as most elements' outer s, or in no orbital, as between the atoms. Most metals' empty p shells aren't projected on, so their neighbours' counts and shares take in part of that weight.", "These states are calculated without spin–orbit coupling, which would split Hf 5d."], "values": {"filled_shells": {"Hf 5d": {"electrons_per_atom": 3.4, "centre_eV": -2.31, "lower_mark_eV": -5.9, "upper_mark_eV": -0.4}, "Pd 4d": {"electrons_per_atom": 9.3, "centre_eV": -3.69, "lower_mark_eV": -5.1, "upper_mark_eV": -2.4}, "Zn 3d": {"electrons_per_atom": 9.9, "centre_eV": -7.52, "lower_mark_eV": -7.9, "upper_mark_eV": -7.1}}, "states_at_the_fermi_level_per_eV_per_atom": 0.5, "mean_states_per_eV_per_atom_in_ranges_from_the_fermi_level": {"−1.5 to 0 eV": 0.55, "−0.3 to 0 eV": 0.54, "0 to 0.3 eV": 0.51, "0 to 1.5 eV": 0.5}, "shares_at_the_fermi_level_percent": {"Hf 5d": 58, "Pd 4d": 8, "Zn 3d": 1, "the rest": 33}, "states_at_the_fermi_level_per_eV_per_atom_of_its_element": {"Hf 5d": 0.88, "Pd 4d": 0.18, "Zn 3d": 0.013}}, "structure": {"cell": {"a": 9.67, "b": 4.455, "c": 8.189, "beta": 123.32}, "sites": [["Hf", "2a", 0, 0, 0], ["Hf", "4i", 0.332, 0, 0.3348], ["Pd", "4i", 0.3868, 0, 0.7219], ["Zn", "4i", 0.0553, 0, 0.3914], ["Zn", "4i", 0.2819, 0, 0.9524]], "relaxed_in": "r²SCAN", "starting_structure": "a calculated one from the Alexandria database"}, "ground_state": {"method": "r²SCAN", "program": "our DFT code", "energy_above_hull_meV_per_atom": 44, "magnetic_order": "none"}, "notes_on_the_results": {"notes": ["Within 1.5 eV of the Fermi level the density of states, per eV and atom and averaged over about 0.1 eV, is highest (0.65) at −1.00 eV. Within 1.5 eV of the Fermi level it is lowest (0.40) at +1.40 eV."]}, "run_times": {"this_property": ["Our DFT code, r²SCAN single point with density of states (9 atoms, 9×9×9 k-mesh, 17×17×17 k-mesh for the density of states): 86 s on 16 vCPUs (AMD EPYC)."]}}